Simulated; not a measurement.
{"formula": "LiTlNpI6", "space_group": "P-31c", "property": "Bader charges", "method": {"name": "r²SCAN+U (U = 1 eV on Np), with Bader's analysis of the density", "program": "our DFT code", "known_error": "In our tests on over 100 crystals, our DFT code's and VASP's mean charges of an element differed by 0.01 e in the median, and by about 0.3 e at most, in perchlorates, where our DFT code's match a calculation with all the electrons."}, "notes": ["A Bader charge is not an oxidation state: in a salt it's usually smaller, and in an alloy it also counts how the atoms share the space.", "Our own script averages the atoms' charges, and gives any maximum of the density on a bond between two like atoms of a non-metal or metalloid to those atoms.", "The values leave out spin–orbit coupling.", "The remaining notes are on the crystal's structure and ground state.", "The ground state's moments on neptunium are the spins alone, without the orbital moments that spin–orbit coupling brings. The real moments on neptunium, and their order, may be quite different, or they may vanish.", "r²SCAN+U can choose the wrong magnetic order, or give one to a crystal that really has none."], "caution": "The crystal's structure or ground state is in some doubt; see the notes after the results.", "structure": {"cell": {"a": 7.733, "c": 15.157}, "sites": [["Li", "2c", "1/3", "2/3", 0.25], ["Tl", "2b", 0, 0, 0], ["Np", "2d", "2/3", "1/3", 0.25], ["I", "12i", 0.0013, 0.3628, 0.6358]], "relaxed_in": "r²SCAN+U (U = 1 eV on Np)", "starting_structure": "a calculated one from the Alexandria database"}, "values": {"mean_charges_e": {"Li": 0.91, "Tl": 0.65, "Np": 1.95, "I": -0.59}, "mean_basin_volumes_Å3": {"Li": 4.4, "Tl": 34.6, "Np": 21.5, "I": 53.7}}, "ground_state": {"method": "r²SCAN+U", "program": "our DFT code", "energy_above_hull_meV_per_atom": 33, "magnetic_order": "ferromagnetic", "kind_of_order_is_decided_in_this_method": false}, "notes_on_the_results": {"notes": ["The basins leave out 3% of the cell, where the density is under 0.001 electrons per bohr³.", "The remaining notes are on the crystal's structure and ground state.", "The competing phase LiI in space group P6_3mc has its ions in tetrahedra, and isn't the usual form, which is rock salt.", "The magnetic order is undecided, since the lowest states are too close to rank with confidence. The spins lie 7.7 Å or more apart and hardly couple, so they would be paramagnetic at all but the lowest temperatures.", "The gap depends on the order: in r²SCAN+U and on the same k-points, another state, with opposed spins and no net moment, has a gap that is 0.06 eV wider."]}, "run_times": {"this_property": ["Our DFT code, r²SCAN+U single point with Bader charges (18 atoms, 75 k-points, spin-polarised): 93 s on 16 vCPUs (Intel Xeon)."]}}